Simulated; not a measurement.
{"film": "hydrogenated amorphous carbon (a-C:H) with 36% H", "gas": "HF", "method": "Plane-wave PAW DFT in VASP 6.6.1, at Γ, in fixed periodic cells with one neutral molecule or atom of the gas. The learned potential PET-MAD-S 1.6, with D3, proposed the sites and paths, and chose the optimiser's steps. Any structure here was then relaxed on r²SCAN+rVV10's own forces, with a cutoff of 400 eV and VASP's standard PAW datasets for most non-metals. Those settings also gave the vibrations, and leave multiple bonds such as N₂'s about 1% too long. Energies are single points at those structures, with more accurate datasets and a cutoff of 600 eV, in r²SCAN+rVV10, rev-vdW-DF2, PBE0-D3(BJ) and r²SCAN. The last lacks long-range dispersion, and any of them may prefer another site or path than the first's. Spin is assumed to be absent. Energies have no zero-point or thermal term, unless they say so.", "cells": "The film is modelled by 5 periodic cells, with no surface, which were chosen from 12 for a low energy and a wide gap. Each was built from chosen groups, with no dangling bond, by Wooten, Winer and Weaire's bond switching on our own rough springs, at a chosen 1.75 g/cm³, so its chemistry is assumed, and a deposited film has more defects. The learned potential PET-MAD-S 1.6 then relaxed each, with or without a brief anneal, and kept whichever of 20 or more local disturbances lowered it, and r²SCAN+rVV10 relaxed it to zero stress. This case tried 5 of them, with their atoms relaxed again in VASP.", "check_against_measurements": "This case has no verdict of its own. r²SCAN+rVV10's medians, with zero-point energy, were compared with measurements by marks that were set beforehand. Plain, melt-quenched amorphous SiO₂ passes, against silica glass. For He, Ne, H₂, O₂, Ar and N₂ the barriers to diffusion are off by 0.11 eV (14%) on average, and the permeabilities, at 200 to 1,000 °C, by a factor of 5. With Kr too, the permeabilities' activation energies are off by 0.16 eV (19%). Ar's barriers are too high, and O₂'s and N₂'s too low. SiO₂ of ordinary density that was built by bond switching is too open: its permeabilities are about 30 times too high, and their activation energies just miss their mark of 25%. A looser set of four barriers to diffusion, whose real films may differ from these cells, is off by 44%, and misses its mark of 35%. He's in amorphous ZrSiO₄ is within 1%, and water's is too low by under 10% in SiO₂ and by about a quarter in porous SiCOH, but H₂'s in hydrogenated carbon is six times too high. Against membranes that probably have pores or defects, with no mark, the activation energies of He and H₂ in SiC:H are six to eight times too high, and in the most methylated SiCOH, He's is about 20% too high and CO₂'s a third of the measured one. So a deposited film may pass a gas far more easily than these cells do.", "known_errors": "These are of the barrier to permeation in r²SCAN+rVV10, with percentages of the values' mean size. A case's cells scatter by 0.42 eV (37%) on average, as a standard deviation, so a median of five is itself rough. In cells of 22 films, nearly all of light elements, eight k-points or single points in a second code (our DFT code) each moved it by under 0.01 eV (under 1%) on average. Relaxing at the final settings moved it by 0.02 eV (1%), mostly through one cell that fell by a fifth. In the learned potential, eight copies of the cell with one molecule lowered it by 0.04 eV (3%) on average, and by up to 0.12 eV, in the 20 that converged. A harder search from another seed gave the same value, to 0.03 eV, in 24 of 28 cells, a lower one in two, a higher one in one, and no path in one. ", "film_alone": {"atoms_in_a_cell": {"C": 96, "H": 54}, "density_g_per_cm3": 1.79, "median_gap_at_Γ_eV": {"r²SCAN+rVV10": 2.04, "rev-vdW-DF2": 1.89, "PBE0-D3(BJ)": 3.52, "r²SCAN": 2.05}}, "definitions": "A cell's path is the lowest that was found on which the gas can go on without end, in any one direction, through the periodic film. A window is a narrow place between two voids, and a top is a maximum of the energy along a path. The barrier to permeation is the highest top's energy minus the free gas's, and is negative where the whole path lies below that. The barrier to diffusion is that top's energy minus the cell's lowest site's, for a gas that has come to equilibrium among the sites. The gas has to stay whole, with no new covalent bond, though it may bind to a metal's ion, and H₂O, NH₃, HF and H₂ to any cation. Nothing here includes pinholes, cracks, grain boundaries, pores wider than a cell or transport after a reaction, any of which can carry far more in a real film. The potential searched the windows, dropping any hop in which the gas reacts, and it alone shows that a path joins up. DFT converged those of its tops that could be the highest, and their rivals, and then relaxed to both sides of the highest. A ring is a loop of the film's bonds at that top. The gas is followed in straight lines from the top to the minima on both sides, and may cross the smallest ring well before or after the top, which counts only if that ring is still whole. A larger ring is also named if one was found around the gas at the top. A top's lowest vibration is taken for the one along the path, and is left out. The gas's vibrations are harmonic, with the film held. One whose force constant is negative or under 0.05 eV/Å² is listed as soft, and is raised to that wherever it's used. The film's strain energy is that of its atoms as they stand, with the gas taken away, minus the relaxed film's. Two of the film's atoms count as bonded up to 0.33 Å beyond their covalent radii's sum, but not a metal to a metal, Si or Ge, nor two cations that only share an edge. A bond is listed as broken or made only if their distance also changes by more than 0.5 Å.", "cells_with_a_value": 5, "median_barrier_to_permeation_eV": {"r²SCAN+rVV10": 0.63, "rev-vdW-DF2": 0.75, "PBE0-D3(BJ)": 0.75, "r²SCAN": 0.8}, "methods_with_dispersion_agree_on_that": {"on_the_sign": true, "spread_eV": 0.12, "as_a_percent_of_r²SCAN+rVV10's": 19}, "median_barrier_to_diffusion_eV": {"r²SCAN+rVV10": 1.15, "rev-vdW-DF2": 1.22, "PBE0-D3(BJ)": 1.12, "r²SCAN": 1.15}, "r²SCAN+rVV10's_medians_with_the_gas's_zero-point_energy_eV": {"permeation": 0.69, "diffusion": 1.16}, "rough_permeability": {"about": "By transition-state theory at each cell's highest top alone: (kT/h) × (q_top/q_gas) × exp(−E/kT) × L²/(3V) ÷ RT. E is the barrier to permeation with no zero-point energy, L the path's repeat and V the cell's volume. q_top is the partition function of the gas's vibrations there, less the lowest, and q_gas the free ideal gas's in a unit volume, both from the bottoms of their wells. Every method takes r²SCAN+rVV10's vibrations. For a dilute gas, the flux through a film is this times the difference in pressure, divided by the thickness. It leaves out other paths and tops, tunnelling, the film's own motion and any change in the film on heating. It's therefore uncertain by a power of ten at best, and by many where the barrier is high, the film is cold or the cells differ. At 25 °C the median cell's lowest site would be half full at about 1e2 Pa, above which the gas isn't dilute and this may not hold.", "median_log10_of_mol_per_m_s_Pa": {"25 °C": {"r²SCAN+rVV10": -26.3, "rev-vdW-DF2": -28.3, "PBE0-D3(BJ)": -28.2, "r²SCAN": -29.2}, "200 °C": {"r²SCAN+rVV10": -22.0, "rev-vdW-DF2": -23.3, "PBE0-D3(BJ)": -23.2, "r²SCAN": -23.8}, "400 °C": {"r²SCAN+rVV10": -19.8, "rev-vdW-DF2": -20.7, "PBE0-D3(BJ)": -20.6, "r²SCAN": -21.0}}, "r²SCAN+rVV10's_in_each_cell": {"25 °C": [-26.4, -18.6, -29.5, -26.3, -24.5], "200 °C": [-22.2, -17.3, -24.3, -22.0, -21.0], "400 °C": [-20.0, -16.6, -21.6, -19.8, -19.1]}}, "by_cell": {"cell 1": {"search": "The potential tried 72 windows and relaxed 46 hops among 29 sites, in 30,196 force calls. The path repeats after 10.3 Å. DFT was run at 1 of its 6 tops, and at 5 of rival paths.", "highest_top": {"energy_above_the_free_gas_eV": {"r²SCAN+rVV10": 0.63, "rev-vdW-DF2": 0.75, "PBE0-D3(BJ)": 0.75, "r²SCAN": 0.8}, "r²SCAN+rVV10": {"it_is": "a converged saddle", "zero-point_energy_above_the_free_gas's_eV": 0.06, "gas's_wavenumbers_per_cm": [230, 330, 470, 580, 3490], "gas's_bonds_Å": [0.954], "nearest_contacts_Å": "F···H 1.91, H···C 1.95, F···H 1.98, F···H 2.09, H···C 2.13, F···H 2.21", "gas's_Bader_charge": -0.07, "from_its_centre_to_the_untouched_film's_nearest_atom_Å": 1.6, "film's_largest_move_Å": "H 0.55", "film's_strain_energy_eV": 0.39, "film's_bonds_changed": "none", "gas's_atoms_from_its_centre_Å": "F -0.02 0.01 0.04; H 0.36 -0.23 -0.80", "film's_atoms_within_4_Å_of_that_centre": "H 0.39 1.00 1.62; H 1.05 -1.32 1.06; H -0.71 1.93 0.50; H -1.57 -0.19 1.60; H -1.93 -0.09 -1.18; C -1.43 0.59 -1.86; C 2.08 -1.00 1.02; C -0.27 0.14 -2.60; C 0.35 -1.07 -2.75; C 0.53 1.23 2.67; H 0.90 2.83 -0.57; C -1.63 2.48 0.71; C -1.88 0.48 2.41; C 0.06 -2.33 -2.05; C -1.70 1.92 -1.80; C 2.83 -1.35 -0.03; C 1.01 -2.73 -1.19; H -0.43 -1.79 2.61; H -2.77 -1.99 -0.38; C 2.61 -0.38 2.28; C -2.33 1.83 1.88; C 2.44 -2.25 -1.20; C 0.50 1.14 -3.31; C -2.45 2.54 -0.62; C -0.70 0.67 3.46; H 0.44 2.32 2.74; C 2.00 0.90 2.96; H 1.10 -3.19 1.61; H 0.83 -3.61 -0.59; H -3.39 1.99 -0.45; H -2.71 0.00 2.94"}}, "barrier_to_diffusion_eV": {"r²SCAN+rVV10": 1.22, "rev-vdW-DF2": 1.25, "PBE0-D3(BJ)": 1.22, "r²SCAN": 1.23}, "the_step_across_that_top_in_r²SCAN+rVV10": {"gas's_move_Å": 4.5, "film's_largest_move_Å": 0.2, "smallest_ring_found_that_the_gas_passes_through": "C₁₇", "top_above_the_minima_on_its_two_sides,_at_the_relaxations'_settings_eV": [1.05, 0.87]}}, "cell 2": {"search": "The potential tried 73 windows and relaxed 40 hops among 28 sites, in 33,835 force calls. The path repeats after 10.4 Å. DFT was run at 2 of its 3 tops, and at 4 of rival paths.", "highest_top": {"energy_above_the_free_gas_eV": {"r²SCAN+rVV10": 0.17, "rev-vdW-DF2": 0.32, "PBE0-D3(BJ)": 0.22, "r²SCAN": 0.31}, "r²SCAN+rVV10": {"it_is": "a converged saddle", "zero-point_energy_above_the_free_gas's_eV": 0.06, "gas's_wavenumbers_per_cm": [150, 360, 570, 730, 3270], "gas's_bonds_Å": [0.963], "nearest_contacts_Å": "H···C 1.76, F···H 1.78, H···C 1.85, F···H 2.02, H···H 2.10, H···H 2.27", "gas's_Bader_charge": -0.1, "from_its_centre_to_the_untouched_film's_nearest_atom_Å": 1.69, "film's_largest_move_Å": "H 0.39", "film's_strain_energy_eV": 0.17, "film's_bonds_changed": "none", "gas's_atoms_from_its_centre_Å": "F 0.04 -0.03 -0.01; H -0.67 0.60 0.17", "film's_atoms_within_4_Å_of_that_centre": "H 0.32 -1.44 -1.06; H 1.95 -0.46 0.51; H 0.37 0.99 2.15; C -0.94 2.16 0.95; C 0.36 2.01 1.76; C -2.03 1.38 1.14; C 0.43 -1.68 -2.10; H -1.92 0.57 1.86; H 1.53 2.37 -0.06; H 0.09 -0.83 -2.71; C 2.59 -1.30 0.75; H -1.83 0.55 -2.32; H 2.38 1.44 1.16; C 1.70 2.29 1.02; H 1.97 -2.01 1.31; H -0.98 2.98 0.22; H 2.08 0.09 -2.68; C -2.53 -1.53 -2.08; C 1.84 -2.04 -2.50; C -2.71 -0.07 -2.58; C 3.24 -1.92 -0.51; C -0.35 -2.91 -2.45; H 3.72 0.19 -1.01; C -3.47 1.57 0.63; H -2.83 2.29 -1.33; H 0.92 3.23 -1.95; C 2.71 -0.81 -2.66; H -0.35 -3.56 -1.56; H 1.69 -3.46 -0.86"}}, "barrier_to_diffusion_eV": {"r²SCAN+rVV10": 0.77, "rev-vdW-DF2": 0.86, "PBE0-D3(BJ)": 0.72, "r²SCAN": 0.75}, "the_step_across_that_top_in_r²SCAN+rVV10": {"gas's_move_Å": 4.5, "film's_largest_move_Å": 0.2, "smallest_ring_found_that_the_gas_passes_through": "C₂₄", "top_above_the_minima_on_its_two_sides,_at_the_relaxations'_settings_eV": [0.72, 0.62]}}, "cell 3": {"search": "The potential tried 71 windows and relaxed 11 hops among 22 sites, in 16,150 force calls. The path repeats after 10.3 Å. DFT was run at 1 of its 4 tops, and at 0 of rival paths.", "highest_top": {"energy_above_the_free_gas_eV": {"r²SCAN+rVV10": 0.8, "rev-vdW-DF2": 0.97, "PBE0-D3(BJ)": 0.89, "r²SCAN": 0.96}, "r²SCAN+rVV10": {"it_is": "a converged saddle", "zero-point_energy_above_the_free_gas's_eV": 0.07, "gas's_wavenumbers_per_cm": [240, 400, 610, 820, 3130], "gas's_bonds_Å": [0.969], "nearest_contacts_Å": "H···C 1.64, F···H 1.80, H···C 1.91, F···H 1.96, F···H 2.04, F···H 2.15", "gas's_Bader_charge": -0.11, "from_its_centre_to_the_untouched_film's_nearest_atom_Å": 1.44, "film's_largest_move_Å": "H 0.65", "film's_strain_energy_eV": 0.33, "film's_bonds_changed": "none", "gas's_atoms_from_its_centre_Å": "F -0.02 -0.03 0.04; H 0.30 0.48 -0.73", "film's_atoms_within_4_Å_of_that_centre": "H -0.57 -1.68 0.51; H -0.57 1.29 1.38; H 1.60 -1.21 -0.34; H 0.23 -0.66 2.07; C 0.17 1.94 -1.46; C -0.83 2.23 0.92; C -0.67 2.46 -0.39; C 1.23 -2.23 -0.44; C 0.07 -2.54 0.54; H -0.26 -1.84 -1.95; H -1.89 0.50 -1.88; C 0.03 1.12 -2.51; C -1.22 0.32 -2.73; H -1.06 -0.76 -2.78; C 0.77 -1.42 2.65; C 0.53 -2.56 -1.75; H -0.97 0.70 2.98; C 0.34 -2.78 2.00; H -1.73 -2.24 2.02; H 2.08 -2.90 -0.35; H 2.80 -1.27 1.85; H 2.16 2.67 -1.11; C 1.25 2.98 -1.65; H 2.28 0.02 2.90; C 2.23 -1.06 2.76; H 2.04 0.80 -3.00; H -1.81 -3.29 -0.28; C -0.81 -3.69 -0.04; H 1.19 -2.63 -2.62; C 1.23 1.39 -3.46"}}, "barrier_to_diffusion_eV": {"r²SCAN+rVV10": 1.26, "rev-vdW-DF2": 1.35, "PBE0-D3(BJ)": 1.29, "r²SCAN": 1.28}, "the_step_across_that_top_in_r²SCAN+rVV10": {"gas's_move_Å": 5.5, "film's_largest_move_Å": 0.1, "smallest_ring_found_that_the_gas_passes_through": "C₂₆", "top_above_the_minima_on_its_two_sides,_at_the_relaxations'_settings_eV": [1.2, 1.27]}}, "cell 4": {"search": "The potential tried 72 windows and relaxed 51 hops among 37 sites, in 33,184 force calls. The path repeats after 14.4 Å. DFT was run at 2 of its 6 tops, and at 0 of rival paths.", "highest_top": {"energy_above_the_free_gas_eV": {"r²SCAN+rVV10": 0.65, "rev-vdW-DF2": 0.77, "PBE0-D3(BJ)": 0.76, "r²SCAN": 0.82}, "r²SCAN+rVV10": {"it_is": "a converged saddle", "zero-point_energy_above_the_free_gas's_eV": 0.06, "gas's_wavenumbers_per_cm": [190, 310, 450, 570, 3510], "gas's_bonds_Å": [0.952], "nearest_contacts_Å": "H···H 1.69, H···C 1.90, F···H 2.02, F···H 2.14, F···H 2.22, H···C 2.29", "gas's_Bader_charge": -0.07, "from_its_centre_to_the_untouched_film's_nearest_atom_Å": 1.53, "film's_largest_move_Å": "H 0.63", "film's_strain_energy_eV": 0.44, "film's_bonds_changed": "none", "gas's_atoms_from_its_centre_Å": "F -0.04 0.00 -0.03; H 0.69 0.05 0.58", "film's_atoms_within_4_Å_of_that_centre": "H -1.14 -1.70 -0.10; H 0.73 1.72 0.85; H -1.78 1.12 0.49; H 0.70 1.72 -1.21; C -1.21 -2.01 0.93; C 1.69 1.51 1.29; C 1.55 1.36 -1.79; H 1.74 -1.61 -1.38; C 0.83 -1.83 -1.94; C 0.29 -0.85 -2.68; C 2.63 0.78 -0.92; C 2.72 1.12 0.49; C -2.07 2.11 0.82; H -2.25 -0.27 -2.08; H -0.50 1.30 2.76; C -2.00 -1.44 1.87; C 1.11 0.42 -2.92; H -2.63 -0.57 1.74; H -0.28 3.19 0.99; C -0.47 -3.11 1.53; H -0.56 -3.26 -1.24; C -1.16 2.99 1.62; C 0.34 -3.22 -1.85; H 1.82 -0.25 3.28; H 1.99 2.24 -2.29; C -0.90 -1.04 -3.55; C -0.58 2.38 2.93; C 1.92 1.88 2.74; H 0.57 1.02 -3.66; C 3.62 0.00 -1.50; C -2.27 -0.49 -3.16; H -3.74 -1.02 -0.83"}}, "barrier_to_diffusion_eV": {"r²SCAN+rVV10": 1.13, "rev-vdW-DF2": 1.16, "PBE0-D3(BJ)": 1.11, "r²SCAN": 1.11}, "the_step_across_that_top_in_r²SCAN+rVV10": {"gas's_move_Å": 3.9, "film's_largest_move_Å": 0.5, "smallest_ring_found_that_the_gas_passes_through": "C₂₆", "larger_ring_found_around_the_gas_at_the_top": "C₂₇", "top_above_the_minima_on_its_two_sides,_at_the_relaxations'_settings_eV": [0.87, 0.48]}}, "cell 5": {"search": "The potential tried 71 windows and relaxed 16 hops among 34 sites, in 15,588 force calls. The path repeats after 10.6 Å. DFT was run at 1 of its 4 tops, and at 2 of rival paths.", "highest_top": {"energy_above_the_free_gas_eV": {"r²SCAN+rVV10": 0.52, "rev-vdW-DF2": 0.65, "PBE0-D3(BJ)": 0.59, "r²SCAN": 0.68}, "r²SCAN+rVV10": {"it_is": "a converged saddle", "zero-point_energy_above_the_free_gas's_eV": 0.06, "gas's_wavenumbers_per_cm": [170, 300, 530, 660, 3410], "gas's_bonds_Å": [0.956], "nearest_contacts_Å": "H···H 1.56, H···C 1.81, F···H 1.98, F···H 2.30, H···C 2.42, F···H 2.43", "gas's_Bader_charge": -0.07, "from_its_centre_to_the_untouched_film's_nearest_atom_Å": 1.37, "film's_largest_move_Å": "H 0.85", "film's_strain_energy_eV": 0.43, "film's_bonds_changed": "none", "gas's_atoms_from_its_centre_Å": "F 0.01 -0.04 0.03; H -0.12 0.75 -0.49", "film's_atoms_within_4_Å_of_that_centre": "H -0.89 -1.43 -1.06; H 1.28 1.31 -0.88; H -0.58 -0.50 2.20; H 1.59 1.21 1.38; C -1.29 -1.18 1.75; C 0.70 2.07 -1.41; C 1.00 2.02 1.78; C -0.71 -2.33 -1.62; C -0.84 -2.47 1.33; C -2.56 -0.76 1.57; H -2.23 1.34 1.79; C 0.41 3.11 -0.60; C 0.62 3.14 0.89; H 1.49 0.93 -2.92; H 2.57 -1.37 1.83; C 0.33 -3.05 1.71; H 0.59 -1.56 3.14; C 0.89 1.84 -2.91; H 2.71 0.38 2.48; C -2.95 0.59 2.16; C -0.49 -2.21 -2.96; C -1.71 -3.35 0.50; H -1.47 3.50 0.62; C -0.90 -3.65 -0.85; C 0.79 2.13 3.12; H -1.12 2.98 2.20; C -0.53 -1.00 -3.75; H -3.75 1.11 -0.25; C 1.09 -2.49 2.87; C -0.74 3.63 1.41"}}, "barrier_to_diffusion_eV": {"r²SCAN+rVV10": 1.15, "rev-vdW-DF2": 1.22, "PBE0-D3(BJ)": 1.12, "r²SCAN": 1.15}, "the_step_across_that_top_in_r²SCAN+rVV10": {"gas's_move_Å": 5.0, "film's_largest_move_Å": 0.3, "smallest_ring_found_that_the_gas_passes_through": "C₂₁", "top_above_the_minima_on_its_two_sides,_at_the_relaxations'_settings_eV": [0.92, 1.16]}}}, "run_times": ["r²SCAN+rVV10 relaxation and vibrations of the free gas, in VASP (2 atoms): 341 s on 16 vCPUs (Intel Xeon).", "single points in r²SCAN+rVV10, then rev-vdW-DF2, then r²SCAN, then PBE0-D3(BJ), in VASP, 16 runs (2 to 152 atoms): 238 to 1,446 s each on 16 vCPUs (AMD EPYC, Intel Xeon).", "r²SCAN+rVV10 relaxation of the film alone, in VASP, 7 runs (150 atoms): 154 to 310 s each on 16 vCPUs (AMD EPYC).", "the search for sites and paths with the learned potential PET-MAD-S 1.6, 5 runs (152 atoms): 3,920 to 10,357 s each on 16 vCPUs (AMD EPYC).", "r²SCAN+rVV10 relaxation of the gas at a site, in VASP, 20 runs (152 atoms): 167 to 397 s each on 16 vCPUs (AMD EPYC, Intel Xeon).", "r²SCAN+rVV10 search for the saddle at a top, in VASP, 18 runs (152 atoms): 291 to 2,959 s each on 16 vCPUs (AMD EPYC, Intel Xeon).", "r²SCAN+rVV10 relaxations from both sides of the highest top, in VASP, 5 runs (152 atoms): 1,028 to 1,408 s each on 16 vCPUs (AMD EPYC, Intel Xeon).", "single points in r²SCAN+rVV10, in VASP, 10 runs (150 atoms): 141 to 269 s each on 16 vCPUs (AMD EPYC, Intel Xeon).", "r²SCAN+rVV10 vibrations of the gas in the held film, in VASP, 10 runs (152 atoms): 478 to 2,102 s each on 16 vCPUs (AMD EPYC, Intel Xeon)."]}